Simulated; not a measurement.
{"formula": "Hf2N2Se", "space_group": "P6_3/mmc", "property": "point defect", "of": {"defect": "N vacancy"}, "method": {"name": "HSE06 supercell at one k-point, with the atoms held where r²SCAN left them after a search in PBEsol, and corrected for its size", "program": "VASP 6.6.1, with our DFT code for the band gap and the permittivities, and pydefect 0.10.1 for the correction", "known_error": "Seven anion vacancies' levels were 0.5 eV from measured ones on average."}, "notes": ["Charges from +3 to +1 were calculated, in a supercell of 70 atoms whose images lie 9.6 Å apart. There, at one mean-value k-point, away from Γ, VASP relaxed five defect structures with PBEsol, and then, with r²SCAN, the best at each charge that the defect held. A relaxation stops, often at its first step in the second functional, once it is predicted to gain under 4 meV more in the first or 8 meV in the second, and that gain is counted. One that runs out of steps may have up to 50 meV left. The size correction (after Kumagai and Oba) uses a static permittivity of 18 to 28 by axis."], "caution": "Some of these results are doubtful; see the notes after them.", "structure": {"cell": {"a": 3.616, "c": 13.185}, "sites": [["Hf", "4f", "1/3", "2/3", 0.0981], ["N", "4f", "1/3", "2/3", 0.5659], ["Se", "2b", 0, 0, 0.25]], "relaxed_in": "r²SCAN", "starting_structure": "a calculated one from the Open Quantum Materials Database"}, "values": {"host_band_gap_eV": 1.47, "stable_charges": [3, 2, 1, 0], "further_charges_may_be_stable": true, "transition_levels": [{"charges": "+3/+2", "above_valence_band_eV": 0.24, "below_conduction_band_eV": 1.23}, {"charges": "+2/+1", "above_valence_band_eV": 0.4, "below_conduction_band_eV": 1.07}, {"charges": "+1/0", "above_valence_band_eV": 1.46, "below_conduction_band_eV": 0.01, "kind": "shallow donor"}]}, "ground_state": {"method": "r²SCAN", "program": "our DFT code", "energy_above_hull_meV_per_atom": 0, "magnetic_order": "none"}, "notes_on_the_results": {"notes": ["VASP then ran HSE06 on three of the defect's structures and on the perfect cell, with the atoms held. Those are the states that were stable in r²SCAN or might become so, and the hybrid hasn't tested any other charge. The valence-band top is the perfect cell's highest level, moved by r²SCAN's step from its k-point to the true top, and the gap of 1.5 eV is HSE06's by our DFT code. These values leave out spin–orbit coupling, which narrows the ground state's gap by 0.04 eV.", "As the Fermi level rises through the gap, the defect's charge goes from +3 to +2, then +1, then 0. (+3/+2) lies 0.24 eV above the valence-band top and 1.23 eV below the conduction-band bottom. (+2/+1) lies 0.40 eV above the valence-band top and 1.07 eV below the conduction-band bottom. (+1/0) is shallow: no supercell had that charge, and a hydrogen-like model with a calculated band mass of 0.43 free-electron masses binds it by roughly 0.014 eV. No negative state was found to be stable in the gap.", "Counting from the valence-band top, the study from r²SCAN's energies, in the same gap, has (+3/+2) at 0.19 eV; (+2/+1) at 0.40 eV; (+1/0) shallow, about 0.014 eV from the conduction-band bottom by a hydrogen-like model.", "At a charge of +3, its 4 nearest Hf (at first 2.13 to 2.16 Å away) move about 0.25 Å outwards. At a charge of +2, with one unpaired electron and 61% of the atoms' spin on three Hf, its 4 nearest Hf (at first 2.13 to 2.16 Å away) move about 0.15 Å outwards. At a charge of +1, its 4 nearest Hf (at first 2.13 to 2.16 Å away) move about 0.1 Å outwards.", "No run was made at a charge of 0, so a deeper state there isn't ruled out. No run was made at a negative charge, since the search stops where PBEsol shows no level of the defect's own for more electrons, so such a state isn't ruled out. That near the valence-band top, and at so high a charge, (+3/+2) may not lie in the gap at all, given the error of the correction for the cell's size. No search was made for a distortion that traps its electron on the host's atoms, and one so light is taken to stay free.", "A shallow level's depth isn't the hybrid's own, since the model takes its mass and permittivity from the study in r²SCAN. The charge +2 is stable by only 0.08 eV, which is within this method's error, so it may not be stable at all.", "The remaining notes are on the crystal's structure and ground state.", "An estimate puts this formula's other structure higher. It rests on a stored DFT result in VASP's r²SCAN+rVV10, shifted by a fit to the scale of our DFT code's r²SCAN. Only the shift depends on a structure that a learned potential relaxed.", "At its size, the gap in r²SCAN is typically 20 to 40% too narrow, by our tests, and can be under half the real one."]}, "run_times": {"this_property": ["Our DFT code, r²SCAN single point (10 atoms, 98 k-points): 5 s on 4 vCPUs (AMD EPYC).", "Our DFT code, HSE06 single point with band energies (10 atoms, 128 k-points, bands at 1 k-point): 47 s on 16 vCPUs (AMD EPYC).", "Our DFT code, r²SCAN single point with band energies (10 atoms, 192 k-points, bands at 4 k-points): 5 s on 4 vCPUs (AMD EPYC).", "Our DFT code, r²SCAN DFPT Γ-point phonons, permittivity and Born charges with their ground state (10 atoms, 128 k-points, further k-points of its own for the field's response): 25 s on 16 vCPUs (AMD EPYC).", "pydefect, finite-size charge corrections, 11 runs: 2 to 3 s each on 4 vCPUs, summing to 25 s.", "Its runs, timed or not, include those on the perfect crystal, and the semilocal search for the defect's structures."]}}